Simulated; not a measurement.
{"formula": "Y2Au2GeSi", "space_group": "P-6m2", "property": "band gap", "method": {"name": "HSE06, without phonons or spin–orbit coupling", "program": "dft", "known_error": "In our tests HSE06 closed several narrow gaps, of up to 0.3 eV, and an optical one of 0.75 eV. A zero can also be false where the real crystal has a lower symmetry."}, "values": {"band_gap_eV": 0.0, "band_gap_with_spin_orbit_eV": null}, "structure": {"cell": {"a": 4.31, "c": 7.833}, "sites": [["Y", "2g", 0, 0, 0.2484], ["Au", "1c", "1/3", "2/3", 0], ["Au", "1f", "2/3", "1/3", 0.5], ["Ge", "1d", "1/3", "2/3", 0.5], ["Si", "1e", "2/3", "1/3", 0]], "relaxed_in": "r²SCAN", "starting_structure": "a calculated one from the Open Quantum Materials Database"}, "ground_state": {"method": "r²SCAN", "program": "dft", "energy_above_hull_meV_per_atom": 18, "band_gap_eV": 0.0, "band_gap_with_spin_orbit_eV": 0.0, "magnetic_order": "none"}, "notes_on_the_results": {"notes": ["HSE06 with spin–orbit coupling wasn't run, since so plain a metal would have no gap with it either."]}, "run_times": {"this_property": ["HSE06 single point with band energies (6 atoms, 196 k-points, bands at 5 k-points): 30 s on 16 vCPUs (AMD EPYC)."]}}